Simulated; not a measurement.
{"formula": "K3BiZn2O6", "space_group": "C2/m", "property": "relaxed structure and formation energy", "method": {"name": "r²SCAN", "program": "dft", "known_error": "On oxides and halides in our tests, it missed measured formation enthalpies by 0.07 eV per atom and volumes by 1% on average. Its competing phases and elements may have used any of our builds. Put on one zero, their energies agreed within 0.13 meV per atom in nine of ten, but about one magnetic run in fifty ended in another state."}, "notes": ["A learned potential took the relaxation's first steps, and DFT finished it. No distortion of lower symmetry was looked for, except any that an order of spins or orbitals brings, so the crystal may be unstable against one.", "The values with spin–orbit coupling rest on a further run, with no atom moved. All the others leave it out. In our tests on four compounds of Pb, formation energies lay 0.12 eV per atom below measured enthalpies on average without the coupling, and 0.03 below with it.", "The hull is built from a list of measured and predicted phases of these elements, in the same method. Most of those were relaxed by a learned potential and then loosely by DFT, which in a few left the potential's cell as it was.", "Without spin–orbit coupling, which lowers free atoms of Tl, Pb, Bi and Po, the cohesive energy is too high.", "A label such as K1 counts that element's sites, in the structure's order.", "The formation energy is relative to bcc K, rhombohedral Bi, hcp Zn and O₂ molecules.", "Our list of phases has no other structure of this formula, so none was compared.", "The gap of an oxide of Zn, Cd, In or tetravalent Sn in r²SCAN is often half the real one."], "structure": {"cell": {"a": 5.575, "b": 9.713, "c": 6.329, "beta": 106.79}, "sites": [["K", "2a", 0, 0, 0], ["K", "4g", 0, 0.3251, 0], ["Bi", "2d", 0, 0.5, 0.5], ["Zn", "4h", 0, 0.1664, 0.5], ["O", "4i", 0.2371, 0, 0.687], ["O", "8j", 0.2255, 0.3374, 0.6818]], "relaxed_in": "r²SCAN", "before_relaxation": {"source": "a calculated one from the Alexandria database", "space_group": "C2/m", "cell": {"a": 5.674, "b": 9.919, "c": 6.401, "beta": 106.82}, "sites": [["K", "2a", 0, 0, 0], ["K", "4g", 0, 0.3258, 0], ["Bi", "2d", 0, 0.5, 0.5], ["Zn", "4h", 0, 0.1664, 0.5], ["O", "4i", 0.2377, 0, 0.6886], ["O", "8j", 0.2268, 0.3375, 0.6828]]}}, "values": {"formation_energy_eV_per_atom": -1.469, "energy_above_hull_meV_per_atom": 32, "cohesive_energy_eV_per_atom": 3.54, "band_gap_eV": 1.82, "gap_is_direct": false, "least_direct_gap_eV": 1.96, "density_g_per_cm3": 5.6, "volume_Å3_per_atom": 13.67, "magnetic_order": "none", "formation_energy_with_spin_orbit_eV_per_atom": -1.432, "band_gap_with_spin_orbit_eV": 1.84, "least_direct_gap_with_spin_orbit_eV": 1.98, "dimensions_of_bonding": 3, "is_polar": false, "nearest_neighbours_Å": {"Bi–O": 2.13, "Zn–O": 2.16, "K–O": 2.67}, "neighbours": {"K1": "6 O (4 at 2.67 and 2 at 2.68 Å)", "K2": "6 O (4 at 2.67 and 2 at 2.70 Å)", "Bi": "6 O (2 at 2.13 and 4 at 2.14 Å) [BiO₆ octahedron, angles 85 to 95°]", "Zn": "6 O (2 at 2.16 and 4 at 2.20 Å) [ZnO₆ octahedron, angles 82 to 97°]", "O1": "1 Bi at 2.13 Å, 2 Zn at 2.20 Å and 3 K (1 at 2.68 and 2 at 2.70 Å)", "O2": "1 Bi at 2.14 Å, 2 Zn at 2.16 and 2.20 Å and 3 K at 2.67 Å"}, "shortest_distances_of_other_pairs_Å": {"K–K": 3.15, "Bi–Zn": 3.22, "Zn–Zn": 3.23, "K–Zn": 3.52, "K–Bi": 3.56}, "lowest_mixture_of_other_formulas": [{"formula": "K3BiO4", "space_group": "P-1", "share_of_atoms": 0.667, "formation_energy_eV_per_atom": -1.434, "structure_is_from": "the Materials Project"}, {"formula": "ZnO", "space_group": "P6_3mc", "share_of_atoms": 0.333, "formation_energy_eV_per_atom": -1.636, "structure_is_from": "the Materials Project"}], "energy_above_that_mixture_meV_per_atom": 32}, "notes_on_the_results": {"notes": ["Through its 6 O, Bi shares edges with 6 Zn. Through its 6 O, Zn shares edges with 3 Bi and 3 Zn. That count leaves out K.", "No moments survive from a start with parallel spins.", "The band gap is indirect, from a point near k = (0.63, 0, 0) to Γ. The least direct gap lies at Γ. Here k is in the reciprocal axes of the conventional cell."]}, "run_times": {"relaxation_and_ground_state": ["The learned potential PET-MAD, first guess at the structure, which DFT may not use (12 atoms): 15 s on 4 vCPUs (Intel Xeon).", "r²SCAN single point, 3 runs (12 atoms): from 12 s (40 k-points) to 42 s (240 k-points) on 4 vCPUs (Intel Xeon), summing to 85 s.", "r²SCAN relaxation (12 atoms, 4×4×4 k-mesh, 5 steps): 31 s on 4 vCPUs (Intel Xeon).", "r²SCAN single point with band energies (12 atoms, 4×4×4 k-mesh, bands at 126 k-points): 8 s on 16 vCPUs (Intel Xeon).", "r²SCAN single point with band energies (12 atoms, 4×4×4 k-mesh, bands at 15 k-points): 20 s on 4 vCPUs (Intel Xeon).", "r²SCAN+SOC single point with band energies (12 atoms, 40 k-points, bands at 12 k-points): 8 s on 16 vCPUs (Intel Xeon).", "Together these used 14 vCPU-minutes."]}}